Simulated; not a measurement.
{"material": "amorphous SiO₂/largely crystalline HfO₂ with an oxide layer of 75% Sc and 25% Gd", "family": "dipole layers between amorphous silica and largely crystalline hafnia", "design": {"dopant": "Sc", "codopant": "Gd", "share": 25}, "added_cations_1e14_per_cm2": {"Gd": 1.81, "Sc": 5.44}, "method": "Learned potentials made this structure. NEP89 quenched the two films, and PET-MAD relaxed them, and then, with every mass set to 25 u, melted the middle of the stack at 5000 K, held it at 3200 K for 4.5 ps, cooled it to 1400 K in 9 ps and then to 100 K, and relaxed it. r²SCAN in VASP at 420 eV (PAW, Γ point, dipole correction) then relaxed it for up to 12 steps, towards 0.12 eV/Å. Atoms tagged 0 stayed where the potentials put them, and those tagged 2 moved as one body. A threshold shift is the vacuum step of a blank, which is the same stack with a layer of HfO₂, less this stack's. The learned potential is poor for open 4f shells, so it melted Y in place of Gd, and only the DFT relaxation tells the two apart. There Gd is trivalent, with its 4f electrons held in the core, so their levels are left out of the gap. Our DFT code has no PAW file of Eu, Gd or Yb with 4f in the core, so VASP calculated these cells. The undoped ones are our DFT code's.", "check_against_measurements": "This method missed its check: for six elements, differences between mean shifts were 0.32 V off, where 0.25 was allowed and predicting no change gives 0.44. That supports a large change's direction, and not its size. The other quantities are unchecked. Measured with Gd alone, in other stacks: about −0.35 V from a cap of unknown dose, though +0.11 V without the gate's silicon overlayer (Caraveo-Frescas et al., Applied Physics Letters, 2012). Measured with Sc alone, in other stacks: −0.05 V for a whole film of its oxide, with fixed charge taken out (Adachi et al., ECS Transactions 11(4), 157, 2007).", "limits": "There is no silicon channel, gate metal or fixed charge, and the layer was put at the interface by hand. The potentials have no explicit long-range electrostatics. PET-MAD's energies favour large dipoles more than r²SCAN's do, so it probably exaggerates differences between layers. The slab's free faces can set its gap. The melt's height is fixed by an assumed volume for each oxide, which the added thickness mostly repeats.", "note": "This is one small glass. Its step scatters from glass to glass by 0.6 to 1.2 V, depending on the layer, so only the mean of many is a prediction. A state's shares are of its weight inside VASP's PAW spheres, and another division would give other shares.", "zero_of_the_shifts": "The blank only adds HfO₂ to HfO₂, which should shift nothing, yet its vacuum step lies 0.26 ± 0.05 V from that of the stack with no layer, for an unknown cause. So the zero of these shifts is unsure by about that much, and those from the blank were mostly more negative than the measured ones.", "threshold_shift_of_all_cells_V": {"mean": -0.302, "standard_error": 0.073, "cells": 128, "mean_from_the_stack_with_no_layer": -0.037}, "r2SCAN": {"vacuum_step_hafnia_less_silica_eV": -1.231, "slab_gap_eV": 4.295, "highest_filled_state_shares": {"Si": 0.0, "O": 0.95, "Hf": 0.05, "Sc": 0.0, "Gd": 0.0}, "lowest_empty_state_shares": {"Si": 0.0, "O": 0.11, "Hf": 0.33, "Sc": 0.55, "Gd": 0.02}, "threshold_shift_V": -0.395, "largest_force_left_eV_per_angstrom": 0.087, "dopants": {"Gd": {"effective_coordination_number": 5.63, "oxygen_bond_angstrom": 2.336, "share_of_its_oxygens_on_Si": 0.5, "share_of_its_oxygens_on_Hf": 0.6}, "Sc": {"effective_coordination_number": 4.63, "oxygen_bond_angstrom": 2.081, "share_of_its_oxygens_on_Si": 0.42, "share_of_its_oxygens_on_Hf": 0.69}}, "Si_O_Si_bridges": 39, "oxygens_on_one_Si": 18, "O_O_bonds": 0}, "structure_from_the_learned_potentials": {"cell_angstrom": [10.5, 10.5, 29.0], "elements": "Si Si O O Si O O Si O Si Si Si O O O O Si Si O O O O Si O O O O O Si O Si O O O O O Si O Si O Si O O O O O O O O O Si O Si Si Si Si O Si O O O O O Si Si O O O O O O Si O O O O O O Hf O O O O O Hf O O Hf O Hf O O Hf O O O Hf Hf O Hf Hf O O Hf O O O O Hf Hf O Hf Hf Hf O O O O Hf O O O O O O O Hf O Hf Hf O O Hf O O O O Hf Hf Hf O Hf O O O Sc O Sc Sc O O O Gd O O Sc Sc Gd O O O O Sc O", "tags": "10011110111001011101001010100101101010011100011111101000111000010011101011221221211222222111112112122221121222212121111222111111212221212121112211111111111111111111", "positions_angstrom": [[9.748, 4.834, 14.161], [10.06, 7.42, 6.397], [2.42, 7.739, 7.536], [3.76, 8.272, 9.952], [3.548, 7.962, 17.649], [0.833, 3.308, 9.74], [6.488, 3.897, 10.758], [6.4, 3.985, 6.944], [6.446, 0.38, 11.093], [6.44, 0.651, 12.718], [9.394, 0.95, 12.526], [7.18, 6.887, 6.091], [9.618, 8.591, 7.449], [5.094, 1.512, 13.119], [2.889, 2.609, 8.46], [0.655, 9.36, 9.891], [1.08, 2.346, 11.042], [7.739, 3.792, 9.72], [6.654, 5.325, 6.001], [10.055, 5.312, 12.592], [2.307, 5.9, 5.74], [6.117, 7.909, 5.36], [5.141, 4.693, 11.138], [0.992, 3.598, 6.934], [4.026, 4.1, 10.133], [8.722, 7.001, 5.531], [9.802, 7.377, 10.879], [6.251, 1.048, 8.508], [8.091, 9.01, 7.814], [9.226, 6.063, 15.085], [3.432, 8.661, 8.386], [1.914, 0.965, 10.66], [2.134, 7.293, 14.307], [0.709, 1.144, 8.381], [8.09, 2.162, 9.773], [4.889, 4.062, 7.513], [9.04, 6.056, 11.485], [2.571, 5.163, 8.214], [4.986, 8.916, 5.985], [2.728, 6.466, 11.55], [1.53, 0.09, 9.316], [0.93, 8.709, 12.478], [0.806, 8.001, 5.493], [0.138, 6.085, 7.158], [6.625, 2.439, 6.363], [6.558, 9.838, 13.684], [7.885, 1.419, 12.906], [7.786, 6.63, 12.297], [10.088, 2.008, 11.531], [8.778, 4.909, 10.333], [4.064, 7.29, 11.249], [2.778, 10.134, 8.379], [10.398, 8.842, 11.24], [1.266, 2.675, 8.269], [3.678, 4.028, 8.58], [6.469, 0.862, 6.883], [4.599, 4.425, 12.65], [1.436, 8.717, 14.009], [8.849, 3.538, 14.387], [7.447, 4.266, 8.143], [7.717, 10.283, 6.827], [4.834, 8.659, 7.592], [3.55, 8.438, 5.299], [7.256, 0.713, 9.721], [1.484, 5.181, 6.988], [7.299, 7.582, 7.577], [2.002, 2.869, 12.27], [7.989, 9.783, 9.274], [10.36, 0.926, 13.802], [5.354, 0.035, 5.958], [4.659, 7.855, 12.713], [2.321, 7.546, 5.921], [9.01, 6.446, 17.492], [2.395, 2.906, 17.882], [3.666, 4.378, 23.65], [6.111, 7.873, 23.698], [3.454, 4.988, 15.138], [6.43, 6.121, 21.886], [7.547, 0.873, 22.166], [4.407, 7.987, 16.312], [3.71, 6.118, 21.69], [3.782, 9.324, 18.548], [6.629, 6.19, 18.219], [8.964, 9.62, 21.689], [7.548, 4.372, 22.172], [8.918, 7.873, 23.647], [3.664, 0.874, 23.641], [2.299, 7.87, 22.167], [6.106, 0.868, 23.691], [1.944, 3.847, 16.104], [1.353, 0.282, 17.369], [0.172, 2.438, 16.428], [1.437, 9.566, 19.027], [5.119, 3.894, 19.353], [8.912, 0.875, 23.642], [10.295, 0.404, 19.477], [7.364, 6.201, 16.24], [10.212, 6.121, 23.275], [5.433, 7.903, 20.159], [2.299, 4.372, 22.172], [4.964, 9.619, 23.269], [6.429, 2.623, 21.883], [1.184, 9.622, 21.888], [1.691, 5.978, 19.167], [2.279, 0.968, 19.92], [6.11, 4.368, 23.701], [1.861, 7.823, 20.07], [8.958, 2.626, 21.689], [4.961, 6.119, 23.277], [2.296, 0.873, 22.17], [3.709, 2.629, 21.691], [5.323, 6.004, 19.679], [7.551, 7.87, 22.171], [6.798, 2.616, 19.461], [1.18, 6.12, 21.88], [10.404, 5.316, 19.508], [5.09, 1.343, 19.278], [1.92, 8.01, 17.495], [3.507, 2.612, 19.541], [8.916, 4.378, 23.647], [3.712, 9.618, 21.685], [1.179, 2.621, 21.88], [7.408, 0.716, 20.104], [2.208, 10.157, 14.287], [2.505, 4.393, 20.071], [3.77, 6.521, 18.474], [8.193, 2.558, 16.059], [8.862, 0.413, 16.177], [10.211, 9.62, 23.277], [8.615, 6.054, 19.422], [0.861, 7.869, 23.697], [0.855, 0.873, 23.699], [4.961, 2.621, 23.276], [8.085, 7.887, 20.083], [0.859, 4.369, 23.698], [7.473, 4.496, 20.094], [3.668, 7.872, 23.64], [8.711, 9.66, 19.353], [10.21, 2.622, 23.274], [5.504, 9.778, 19.593], [8.164, 2.598, 18.079], [0.285, 0.373, 15.641], [6.435, 9.62, 21.878], [8.958, 6.123, 21.689], [10.154, 8.658, 18.326], [4.086, 6.906, 14.708], [9.33, 9.98, 11.775], [7.057, 10.048, 15.911], [0.115, 7.204, 16.582], [5.969, 6.162, 14.619], [6.909, 4.196, 16.095], [0.24, 8.82, 15.179], [5.259, 3.566, 14.639], [0.794, 4.486, 14.57], [6.918, 9.658, 18.137], [6.689, 7.744, 13.463], [3.06, 1.338, 13.4], [2.271, 4.99, 12.926], [1.316, 5.497, 17.174], [6.539, 1.581, 15.612], [3.121, 2.486, 14.936], [5.271, 6.27, 10.778], [0.616, 1.883, 18.373], [7.369, 8.122, 15.486]]}, "structure_after_r2SCAN": {"cell_angstrom": [10.5, 10.5, 29.0], "elements": "Si Si O O Si O O Si O Si Si Si O O O O Si Si O O O O Si O O O O O Si O Si O O O O O Si O Si O Si O O O O O O O O O Si O Si Si Si Si O Si O O O O O Si Si O O O O O O Si O O O O O O Hf O O O O O Hf O O Hf O Hf O O Hf O O O Hf Hf O Hf Hf O O Hf O O O O Hf Hf O Hf Hf Hf O O O O Hf O O O O O O O Hf O Hf Hf O O Hf O O O O Hf Hf Hf O Hf O O O Sc O Sc Sc O O O Gd O O Sc Sc Gd O O O O Sc O", "tags": "10011110111001011101001010100101101010011100011111101000111000010011101011221221211222222111112112122221121222212121111222111111212221212121112211111111111111111111", "positions_angstrom": [[9.874, 4.863, 13.969], [10.06, 7.42, 6.397], [2.42, 7.739, 7.536], [3.825, 8.349, 9.934], [3.746, 8.124, 17.386], [0.847, 3.322, 9.724], [6.564, 3.891, 10.726], [6.4, 3.985, 6.944], [6.49, 0.408, 11.058], [6.495, 0.693, 12.67], [9.466, 0.921, 12.474], [7.18, 6.887, 6.091], [9.618, 8.591, 7.449], [5.199, 1.627, 13.026], [2.889, 2.609, 8.46], [0.645, 9.354, 9.804], [1.092, 2.334, 11.004], [7.801, 3.768, 9.678], [6.654, 5.325, 6.001], [10.198, 5.32, 12.406], [2.307, 5.9, 5.74], [6.117, 7.909, 5.36], [5.232, 4.726, 11.053], [0.992, 3.598, 6.934], [4.071, 4.093, 10.119], [8.722, 7.001, 5.531], [9.813, 7.379, 10.739], [6.251, 1.048, 8.508], [8.091, 9.01, 7.814], [9.36, 6.117, 14.85], [3.432, 8.661, 8.386], [1.921, 0.944, 10.642], [2.226, 7.318, 14.211], [0.709, 1.144, 8.381], [8.148, 2.145, 9.709], [4.889, 4.062, 7.513], [9.118, 6.036, 11.354], [2.571, 5.163, 8.214], [4.986, 8.916, 5.985], [2.792, 6.504, 11.394], [1.531, 0.087, 9.292], [1.004, 8.653, 12.336], [0.806, 8.001, 5.493], [0.138, 6.085, 7.158], [6.625, 2.439, 6.363], [6.526, 9.865, 13.6], [7.97, 1.382, 12.89], [7.851, 6.552, 12.18], [10.096, 1.991, 11.454], [8.863, 4.878, 10.224], [4.15, 7.299, 11.148], [2.778, 10.134, 8.379], [10.426, 8.816, 11.151], [1.266, 2.675, 8.269], [3.678, 4.028, 8.58], [6.469, 0.862, 6.883], [4.703, 4.529, 12.571], [1.569, 8.75, 13.838], [8.985, 3.557, 14.176], [7.447, 4.266, 8.143], [7.717, 10.283, 6.827], [4.834, 8.659, 7.592], [3.55, 8.438, 5.299], [7.291, 0.718, 9.689], [1.484, 5.181, 6.988], [7.299, 7.582, 7.577], [2.042, 2.874, 12.19], [8.003, 9.774, 9.269], [10.496, 0.932, 13.698], [5.354, 0.035, 5.958], [4.762, 7.819, 12.605], [2.321, 7.546, 5.921], [9.233, 6.548, 17.246], [2.562, 3.013, 17.659], [3.916, 4.513, 23.324], [6.361, 8.008, 23.371], [3.598, 5.033, 15.019], [6.681, 6.256, 21.559], [7.798, 1.008, 21.839], [4.61, 8.178, 16.048], [3.96, 6.253, 21.363], [3.977, 9.465, 18.311], [6.848, 6.32, 17.983], [9.214, 9.755, 21.362], [7.798, 4.507, 21.845], [9.168, 8.008, 23.32], [3.914, 1.009, 23.314], [2.549, 8.005, 21.841], [6.356, 1.003, 23.364], [2.088, 3.908, 15.908], [1.574, 0.414, 17.154], [0.29, 2.492, 16.241], [1.634, 9.698, 18.771], [5.344, 4.024, 19.039], [9.162, 1.01, 23.316], [10.5, 0.509, 19.242], [7.575, 6.277, 16.035], [10.462, 6.256, 22.948], [5.639, 8.02, 19.895], [2.549, 4.507, 21.845], [5.214, 9.754, 22.943], [6.68, 2.758, 21.557], [1.434, 9.756, 21.561], [1.906, 6.106, 18.905], [2.5, 1.11, 19.655], [6.36, 4.503, 23.375], [2.092, 7.952, 19.782], [9.208, 2.761, 21.363], [5.211, 6.254, 22.951], [2.546, 1.008, 21.844], [3.959, 2.764, 21.365], [5.5, 6.138, 19.388], [7.801, 8.005, 21.845], [7.013, 2.74, 19.185], [1.43, 6.255, 21.554], [10.629, 5.445, 19.236], [5.306, 1.468, 19.004], [2.123, 8.145, 17.23], [3.746, 2.738, 19.246], [9.166, 4.513, 23.321], [3.962, 9.753, 21.359], [1.429, 2.756, 21.554], [7.638, 0.85, 19.8], [2.394, 10.151, 14.043], [2.758, 4.537, 19.771], [3.985, 6.672, 18.182], [8.374, 2.611, 15.879], [8.987, 0.436, 16.089], [10.461, 9.755, 22.95], [8.839, 6.178, 19.153], [1.111, 8.004, 23.371], [1.105, 1.008, 23.372], [5.211, 2.756, 22.95], [8.308, 8.025, 19.776], [1.109, 4.504, 23.371], [7.728, 4.593, 19.793], [3.918, 8.007, 23.313], [8.906, 9.78, 19.025], [10.46, 2.756, 22.948], [5.668, 9.899, 19.368], [8.439, 2.688, 17.877], [0.374, 0.402, 15.54], [6.685, 9.754, 21.551], [9.208, 6.258, 21.362], [10.369, 8.795, 18.052], [4.22, 6.941, 14.552], [9.373, 9.939, 11.75], [7.132, 10.083, 15.774], [0.351, 7.253, 16.307], [6.112, 6.211, 14.506], [7.148, 4.263, 15.952], [0.37, 8.902, 14.99], [5.421, 3.616, 14.526], [0.905, 4.546, 14.431], [7.058, 9.737, 17.903], [6.822, 7.78, 13.327], [3.161, 1.374, 13.254], [2.386, 5.004, 12.778], [1.525, 5.598, 16.951], [6.69, 1.652, 15.488], [3.21, 2.544, 14.78], [5.34, 6.285, 10.614], [0.784, 2.029, 18.202], [7.58, 8.183, 15.268]]}, "run_times": ["melt and quench of 2 cells with the learned potential PET-MAD, 64 runs (164 atoms): 2,049 to 6,253 s each on 4 vCPUs (AMD EPYC, Intel Xeon).", "r²SCAN relaxation in VASP, 128 runs (164 atoms): 1,185 to 4,456 s each on 16 vCPUs (AMD EPYC, Intel Xeon).", "HSE06 single point in VASP, 4 runs (164 atoms): 1,251 to 1,996 s each on 16 vCPUs (AMD EPYC, Intel Xeon)."]}